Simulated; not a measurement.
{"material": "amorphous Hf₇₀Al₂₂Zr₈ oxide", "nominal_atomic_percent": {"Al": 7.61, "Hf": 24.22, "O": 65.4, "Zr": 2.77}, "how_its_cells_were_made": "The learned potential PET-MAD-S 1.6 cooled 6 melts of about 100 atoms (starting temperature 4000 to 4500 K) at 88 to 270 K/ps, with its pressure corrected to DFT's, to 45% of their starting temperature, and then to 300 K in a few ps. VASP, in r²SCAN+rVV10 without spin, then relaxed each glass's atoms and volume at 0 K. Springs kept the hot anions from pairing. So fast a quench leaves more disorder than a real glass has, and the composition may really crystallise or unmix.", "cell": "Number 2 of 6. One cell's values scatter about the glass's.", "atoms_in_the_cell": {"Al": 8, "Hf": 25, "O": 66, "Zr": 2}, "structure": {"method": "A learned potential's quench, last relaxed in r²SCAN+rVV10 by our DFT code.", "cubic_cell_side_angstrom": 10.622, "positions_angstrom": {"Al": [[9.8, 0.79, 3.22], [4.52, 0.35, 7.65], [0.67, 3.45, 4.92], [7.32, 10.45, 3.88], [4.23, 6.27, 5.41], [7.74, 6.41, 5.85], [7.19, 3.33, 6.15], [3.91, 9.27, 1.56]], "Hf": [[8.6, 7.35, 0.06], [5.32, 8.3, 9.81], [6.64, 2.42, 9.1], [9.54, 2.84, 0.48], [1.27, 8.35, 10.49], [5.33, 5.35, 8.29], [6.81, 4.67, 0.6], [9.91, 5.05, 7.61], [2.62, 6.86, 8.11], [1.78, 1.56, 2.77], [6.36, 7.44, 2.91], [3.57, 4.03, 2.58], [5.7, 8.46, 6.45], [1.82, 9.08, 3.44], [1.88, 9.95, 6.56], [1.35, 2.51, 7.84], [0.59, 5.55, 2.4], [10.1, 0.19, 9.26], [9.43, 8.26, 7.7], [4.41, 0.35, 4.52], [3.17, 1.08, 10.29], [6.91, 2.74, 3.13], [9.28, 1.25, 6.13], [0.86, 6.82, 5.39], [2.02, 4.53, 10.28]], "O": [[10.29, 3.22, 6.56], [1.43, 7.07, 3.46], [0.16, 4.37, 0.77], [3.55, 5.48, 9.33], [0.64, 4.19, 8.81], [0.48, 10.3, 2.75], [3.7, 2.27, 3.76], [2.28, 0.24, 4.62], [0.48, 0.76, 7.13], [7.48, 6.39, 1.46], [4.66, 1.48, 6.25], [5.94, 6.23, 6.31], [8.11, 4.81, 6.58], [0.07, 5.11, 4.43], [6.47, 6.44, 9.73], [8.93, 10.53, 4.64], [1.54, 3.6, 3.25], [4.96, 1.34, 9.09], [1.12, 5.74, 7.05], [2.72, 2.85, 9.25], [5.07, 7.52, 4.47], [6.22, 9.99, 5.18], [2.29, 8.48, 1.52], [8.19, 0.95, 2.5], [5.93, 0.94, 3.24], [6.44, 2.02, 0.63], [3.14, 8.4, 9.59], [1.32, 10.45, 10.13], [8.49, 0.87, 10.31], [7.7, 6.75, 4.16], [5.99, 3.59, 4.78], [7.83, 2.04, 7.37], [7.61, 8.0, 6.85], [2.78, 2.76, 1.06], [3.9, 9.41, 3.32], [3.91, 9.72, 6.32], [7.11, 9.24, 2.59], [5.56, 3.98, 9.81], [8.09, 2.44, 4.82], [9.13, 6.54, 8.88], [7.29, 8.92, 10.48], [10.57, 1.84, 1.85], [0.71, 8.86, 5.21], [9.06, 10.22, 7.59], [0.98, 8.5, 7.76], [5.66, 9.66, 8.17], [1.33, 6.51, 9.7], [3.72, 5.0, 4.32], [9.62, 6.79, 6.29], [5.83, 3.55, 7.37], [10.29, 7.1, 1.21], [5.57, 4.19, 2.15], [8.15, 3.8, 9.83], [4.69, 7.37, 8.01], [2.12, 3.06, 6.01], [2.94, 0.36, 1.61], [4.99, 7.82, 1.25], [3.79, 5.13, 6.86], [2.82, 7.31, 5.97], [8.2, 3.7, 1.87], [2.46, 5.4, 1.55], [0.07, 1.81, 4.44], [2.77, 0.56, 8.09], [9.87, 8.82, 9.79], [10.61, 2.06, 9.49], [4.9, 10.17, 0.32]], "Zr": [[6.95, 0.12, 0.93], [4.17, 3.41, 5.78]]}}, "density": {"method": "The volume that VASP's r²SCAN+rVV10 gave after the learned potential's quench.", "known_error": "It was 4% from the measured density (root mean square) in 45 oxide glasses and dense films.", "g_per_cm3": 8.2}, "thermal_conductivity": {"method": "Calculated by the harmonic theory of Allen and Feldman, in r²SCAN+rVV10 without spin, by our plane-wave PAW DFT code. That relaxed the cell's atoms again at its volume, to 0.003 eV/Å, and found its force constants by perturbation theory, at 500 eV and Γ. They were interpolated to 4×4×4 wavevectors, with the long-ranged forces of the Born charges. A mode's diffusivity sums its couplings to the others by the heat flux, and we gave that sum's delta function a Gaussian's standard deviation of 1.2 meV, which is four spacings of the lower half of the modes. The modes have Bose–Einstein statistics, and the structure is frozen at every temperature. Anharmonicity, the long free paths of sound waves, any electrons' heat and a film's interfaces are left out.", "known_error": "It usually reads low, and it failed its check on films. For about 55 bulk oxide glasses at room temperature, it gave a median 0.8 of the measured value, and 0.65 to 1.1 for eight in ten. About a quarter of those were measured as diffusivities, which we multiplied by our own heat capacities. For 19 oxide and nitride films the median was 0.8 too, but that range was 0.5 to 1.6, and it predicted the changes between one laboratory's films no better than assuming none. In–Zn and In–Ga–Zn oxides read 0.45 to 0.75, and no oxide of Hf or Zr could be checked. Other temperatures are nearly unchecked, and the cold values can be much lower still, as Si₃N₄'s was at 100 K.", "at_300_k_w_per_m_k": 0.833, "along_x_y_and_z_at_300_k_w_per_m_k": [0.815, 0.839, 0.847], "by_temperature_w_per_m_k": {"100 K": 0.377, "150 K": 0.537, "200 K": 0.666, "250 K": 0.763, "300 K": 0.833, "400 K": 0.923, "500 K": 0.974, "600 K": 1.0}}, "dielectric_response": {"method": "Perturbation theory in r²SCAN+rVV10 by our DFT code, on a shifted 2×2×2 mesh, with the ions' part from the harmonic modes at Γ. One soft mode can dominate that part in a cell.", "known_error": "These weren't themselves checked against measurements. In 356 oxide cells both constants were a median 2% above those of a method in VASP, whose static constant erred by about 25% against measured oxides. That one was 1.6 to 1.8 times too high for five of nine films with much La or Zr, and only 0.4 to 0.6 of the four highest measured constants, those of Nb₂O₅, SrTa₂O₆, LaLuO₃ and a bismuth borate.", "electronic_dielectric_constant": 4.15, "static_dielectric_constant": 16.6, "mean_born_charges_e": {"Al": 2.97, "Hf": 4.91, "O": -2.37, "Zr": 5.04}}, "notes_on_the_results": {"remarks": ["1 of the 6 melts showed Bragg peaks at first, and ended amorphous only when cooled again, faster."]}, "run_times": ["r²SCAN+rVV10 relaxation, perturbation theory with a field and Allen–Feldman sums in our DFT code (101 atoms): 684 s on 16 vCPUs (AMD EPYC)."]}